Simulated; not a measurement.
{"formula": "PbTa4O11", "space_group": "R32", "property": "relaxed structure and formation energy", "method": {"name": "r²SCAN", "program": "dft", "known_error": "On oxides and halides in our tests, it missed measured formation enthalpies by 0.07 eV per atom and volumes by 1% on average. Its competing phases and elements may have used any of our builds. Put on one zero, their energies agreed within 0.13 meV per atom in nine of ten, but about one magnetic run in fifty ended in another state."}, "notes": ["A learned potential took the relaxation's first steps, and DFT finished it. No distortion of lower symmetry was looked for, except any that an order of spins or orbitals brings, so the crystal may be unstable against one.", "The values with spin–orbit coupling rest on a further run, with no atom moved. All the others leave it out. In our tests on four compounds of Pb, formation energies lay 0.12 eV per atom below measured enthalpies on average without the coupling, and 0.03 below with it.", "The hull is built from a list of measured and predicted phases of these elements, in the same method. Most of those were relaxed by a learned potential and then loosely by DFT, which in a few left the potential's cell as it was.", "In our tests the cohesive energies of 22 transition metals missed by 0.4 eV per atom on average, and a compound carries its elements' errors in proportion.", "Without spin–orbit coupling, which lowers free atoms of Tl, Pb, Bi and Po, the cohesive energy is too high.", "A label such as Ta1 counts that element's sites, in the structure's order.", "The formation energy is relative to fcc Pb, bcc Ta and O₂ molecules.", "Our list of phases has no other structure of this formula, so none was compared.", "In a wide-gap oxide of Ti, V, Nb, Ta, Mo or W, the gap in r²SCAN is typically 0 to 15% below the measured edge of absorption, by our tests."], "values": {"formation_energy_eV_per_atom": -2.915, "energy_above_hull_meV_per_atom": 0, "cohesive_energy_eV_per_atom": 7.03, "band_gap_eV": 3.7, "gap_is_direct": false, "least_direct_gap_eV": 3.74, "density_g_per_cm3": 8.84, "volume_Å3_per_atom": 13.0, "magnetic_order": "none", "formation_energy_with_spin_orbit_eV_per_atom": -2.889, "band_gap_with_spin_orbit_eV": 3.63, "least_direct_gap_with_spin_orbit_eV": 3.66, "dimensions_of_bonding": 3, "is_polar": false, "nearest_neighbours_Å": {"Ta–O": 1.96, "Pb–O": 2.48}, "neighbours": {"Pb": "7 O (3 at 2.48, 3 at 2.70 and 1 at 2.74 Å)", "Ta1": "6 O (3 at 1.96 and 3 at 2.00 Å) [TaO₆ octahedron]", "Ta2 and Ta3": "7 O (6 at 1.96 to 2.05 and 1 at 2.39 to 2.49 Å) [distorted TaO₇ pentagonal bipyramid]", "O1": "3 Ta at 2.05 Å and 1 Pb at 2.74 Å", "O2": "3 Ta at 2.02 Å", "O3 and O4": "3 Ta (2 at 1.97 to 2.03 and 1 at 2.39 to 2.49 Å, the nearest two 156 to 157° apart)", "O5 and O6": "2 Ta at 1.96 to 2.00 Å (136 to 138° apart) and 1 Pb at 2.48 to 2.70 Å"}, "shortest_distances_of_other_pairs_Å": {"Ta–Ta": 3.43, "Pb–Ta": 3.61}, "lowest_mixture_of_other_formulas": [{"formula": "PbTa2O6", "space_group": "R-3m", "share_of_atoms": 0.562, "formation_energy_eV_per_atom": -2.769, "structure_is_by_analogy": true}, {"formula": "Ta2O5", "space_group": "C2/c", "share_of_atoms": 0.438, "formation_energy_eV_per_atom": -3.09, "structure_is_by_analogy": true}], "energy_above_that_mixture_meV_per_atom": -6}, "measured": ["Measured at an unlisted temperature, in space group R3: a = 6.237 Å and c = 36.861 Å (Boltersdorf and Maggard, Journal of Solid State Chemistry, 2015; COD 1561860). The relaxed volume is 0.5% larger. The relaxed crystal is more symmetric than the measured one: its atoms are displaced by up to 0.07 Å.", "Measured on PbTa4O11 (R3): band gap 3.8 eV (powder).", "Measured on Ta4PbO11 (R3): volume 12.94 Å³/atom (diffraction)."], "structure": {"cell": {"a": 6.245, "c": 36.943}, "sites": [["Pb", "6c", 0, 0, 0.082], ["Ta", "6c", 0, 0, 0.2506], ["Ta", "9d", 0.3683, 0, 0], ["Ta", "9e", 0.6429, 0, 0.5], ["O", "6c", 0, 0, 0.1562], ["O", "6c", 0, 0, 0.3434], ["O", "9d", 0.7511, 0, 0], ["O", "9e", 0.2439, 0, 0.5], ["O", "18f", 0.0257, 0.2687, 0.2811], ["O", "18f", 0.0518, 0.7718, 0.7817]], "relaxed_in": "r²SCAN", "before_relaxation": {"source": "a measured one from the Crystallography Open Database", "space_group": "R3", "cell": {"a": 6.237, "c": 36.861}, "sites": [["Pb", "3a", 0, 0, 0], ["Pb", "3a", 0, 0, 0.1629], ["Ta", "3a", 0, 0, 0.3308], ["Ta", "3a", 0, 0, 0.8304], ["Ta", "9b", 0.0009, 0.6419, 0.581], ["Ta", "9b", 0.0025, 0.3704, 0.0808], ["O", "3a", 0, 0, 0.2381], ["O", "3a", 0, 0, 0.4262], ["O", "3a", 0, 0, 0.739], ["O", "3a", 0, 0, 0.9256], ["O", "9b", 0.0242, 0.2616, 0.3625], ["O", "9b", 0.0511, 0.6092, 0.53], ["O", "9b", 0.0799, 0.3888, 0.4668], ["O", "9b", 0.0848, 0.669, 0.7489], ["O", "9b", 0.0873, 0.4178, 0.2463], ["O", "9b", 0.0988, 0.7096, 0.9673]]}}, "notes_on_the_results": {"notes": ["The crystal's relaxation began in space group R3 with 32 atoms in the primitive cell, and ended within 0.03 Å of the higher symmetry of space group R32.", "Through its 7 O, Pb shares edges with 6 Ta, and corners with 3 Ta. Through its 6 O, Ta1 shares edges with 3 Pb, and corners with 6 Ta (Ta–O–Ta 136 to 138°). Through its 7 O, Ta2 shares edges with 4 Ta, and corners with 2 Pb and 4 Ta. Through its 7 O, Ta3 shares edges with 2 Pb and 4 Ta, and corners with 4 Ta.", "The relaxed crystal is itself among the listed phases, one from the Materials Project, and the Materials Project or the COD lists a sample in its space group.", "No moments survive from a start with parallel spins.", "The band gap is indirect, from the zone-boundary point k = (0.5, 0, 0.5) to the zone-boundary point k = (0, 0.5, 1). At their nearest, the two edges' k-points lie 0.26 Å⁻¹ apart. The least direct gap lies at a point near k = (0, 0.48, 0.02). Here k is in the reciprocal axes of the conventional cell."]}, "run_times": {"relaxation_and_ground_state": ["The learned potential PET-MAD, first guess at the structure, which DFT may not use (32 atoms): 19 s on 4 vCPUs (Intel Xeon).", "r²SCAN single point (32 atoms, 32 k-points, spin-polarised): 10 s on 16 vCPUs (AMD EPYC).", "r²SCAN single point (32 atoms, 25 k-points): 16 s on 4 vCPUs (AMD EPYC).", "r²SCAN relaxation, 2 runs (32 atoms): 17 s (100 k-points, 2 steps) and 21 s (32 k-points, 10 steps) on 16 vCPUs (AMD EPYC).", "r²SCAN single point with band energies, 3 runs (32 atoms, 32 k-points): from 22 s (bands at 51 k-points) to 31 s (bands at 45 k-points) on 16 vCPUs (AMD EPYC), summing to 78 s.", "r²SCAN+SOC single point with band energies (32 atoms, 25 k-points, bands at 11 k-points): 36 s on 16 vCPUs (AMD EPYC).", "Together these used 46 vCPU-minutes."]}}